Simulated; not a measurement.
{"formula": "Sr2InRuO6", "space_group": "C2/m", "property": "magnetocrystalline anisotropy and orbital moments", "method": {"name": "r²SCAN with spin–orbit coupling, in the projected form, by second variation", "program": "dft", "known_error": "On insulators with first-row d³ or high-spin d⁵ ions in our tests, it missed the measured anisotropy by up to 0.35 meV per magnetic atom. On eight of those in the DFT code, second variation missed by up to 0.13 meV, which was half of that crystal's measured value, and gave the wrong sign for one with a tiny anisotropy. r²SCAN has no unique form for spins that can tilt. On 60 random magnets with small cells, in the DFT code but with older PAW data and coarser k-meshes, the spin–orbit part in its multicollinear form, which we trust less, differed from the projected form's by a median of 21%, and had the other sign for 6. In the projected form, second variation came within 10% of self-consistent runs for 56 of the 58 of those that had both."}, "notes": ["These values belong to the calculated collinear order, which may well not be the real one, and another order would have others.", "With 4d and 5d ions we have set three insulators against measurements, whose sizes are uncertain by a factor of two or three. For SrRu₂O₆ and NaOsO₃ r²SCAN gave the measured easy axis, but a smaller size, by up to about five times, or fifteen with canting left out. For (NH₄)₂ReF₆, with rubidium standing in for its ammonium, it gave about twice the size that a powder's susceptibility suggests, and the other sign.", "The anisotropy is for 0 K, and includes the dipolar energy. We haven't tested the orbital moments against measurements.", "An element's sites are numbered as they come in the structure.", "The remaining notes are on the crystal's structure and ground state.", "r²SCAN can choose the wrong magnetic order, or give one to a crystal that really has none."], "caution": "Some of these results are doubtful; see the notes after them.", "structure": {"cell": {"a": 9.804, "b": 5.669, "c": 5.749, "beta": 125.32}, "sites": [["Sr", "4i", 0.2485, 0, 0.7411], ["In", "2a", 0, 0, 0], ["Ru", "2d", 0, 0.5, 0.5], ["O", "4i", 0.2624, 0, 0.1879], ["O", "8j", 0.0411, 0.2593, 0.3043]], "relaxed_in": "r²SCAN", "starting_structure": "a calculated one, made by putting other elements into a structure from the Materials Project or the Crystallography Open Database and relaxing it with the learned potential PET-OMat"}, "values": {"anisotropy_constant_MJ_per_m3": 0.17, "anisotropy_energy_meV_per_magnetic_atom": 0.14, "easy_axis": "[−0.03 1 0.15]", "hard_axis": "[−0.18 −0.23 1]", "direction_is_clear_of_the_known_error": false, "orbital_moments_μB": {"spins along [−0.03 1 0.15]": {"Ru": -0.021, "O1": 0.007, "O2": 0.002}, "spins along [0.78 0.01 1]": {"Ru": -0.019, "O1": -0.002, "O2": 0.007}}}, "ground_state": {"method": "r²SCAN", "program": "dft", "energy_above_hull_meV_per_atom": 0, "magnetic_order": "antiferromagnetic"}, "notes_on_the_results": {"notes": ["In the calculated order, spins are opposed in 2/3 of the Ru–Ru pairs at 5.66 Å and in half at 5.70 Å. The real crystal's pattern can be another.", "Spin–orbit coupling is added to the collinear state by second variation. In r²SCAN the spin moments within atomic spheres are Ru ±1.59, O1 ±0.12, O2 ±0.11 μB. Without spin–orbit coupling, and on a rough k-mesh, the gap is about 1.4 eV.", "The easiest direction comes out as [−0.03 1 0.15]. Spins along [0.78 0.01 1] cost 0.137 meV per magnetic atom more, and along [−0.18 −0.23 1], the hardest, 0.211. The barrier between the first two is K = 0.168 MJ/m³. In our tests on insulators semilocal functionals have missed by as much as this K, so which direction is easiest is in some doubt. The order has less symmetry than the crystal, and this is for the domain whose spins are reversed by the shortest step along [1 −1 0] and kept by that along [110].", "In meV per magnetic atom, the energy along [0.78 0.01 1] less that along [−0.03 1 0.15] is made of +0.146 from spin–orbit coupling in second variation and −0.009 from the dipolar fields between the atoms (without a sample's shape). Half the change in each element's spin–orbit energy is Sr −0.007, In −0.001, Ru +0.149, O +0.005. That splits what two elements cause together equally between them, and would add up to the first part if second order were exact.", "Orbital moments are means over a site's atoms, projected on orthogonalised (Löwdin) atomic orbitals, in second variation, and positive where parallel to the atom's spin.", "The dipolar part is summed over the spin density of the run without spin–orbit coupling. It leaves out each atom's field on itself, taking an atom to be all the points that lie nearest to it. With touching spheres as the atoms, it would be −0.008 meV per magnetic atom, in place of −0.009.", "In its projected form, r²SCAN sees the spin density only along the direction that is being tested, so a tilt of the spins away from that direction has no exchange field.", "The finest k-mesh has 256 points, with a smearing of 0.05 eV. The directions are compared by their free energies at that smearing. The PAW data and the cutoff, of 594 eV, are the defaults of the DFT code.", "The remaining notes are on the crystal's structure and ground state.", "Without a U, the gap in r²SCAN of a compound with moments on an open d shell can be several times too narrow.", "The ground state leaves out spin–orbit coupling, which is strong on Ru, and can change or remove the moments, and with them the order and any gap."]}, "run_times": {"this_property": ["r²SCAN single point (20 atoms, 32 k-points, spin-polarised): 46 s on 4 vCPUs (Intel Xeon).", "NumPy and SciPy, dipolar sum over the spin density: 20 s on 4 vCPUs (Intel Xeon).", "r²SCAN single point with force-theorem magnetic anisotropy, continued from the converged state, 2 runs (20 atoms, 32 k-points, spin-polarised): 3.0 min and 10 min (256-point k-mesh for the non-self-consistent bands) on 4 vCPUs (Intel Xeon).", "Together these used 56 vCPU-minutes."]}}